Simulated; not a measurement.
{"formula": "Sr2FeTiO6", "space_group": "Fm-3m", "property": "magnetic ordering temperature, exchange couplings and magnons", "method": {"name": "r²SCAN linear response, with a classical Monte Carlo", "program": "The DFT code and UppASD 6.0.2"}, "notes": ["The spins are turned slightly, with all the electrons free to relax, and the energy is mapped on E = −Σ J e·e over pairs of unit vectors, so a positive J favours parallel spins.", "The response leaves out the U with which the crystal was relaxed.", "The Curie–Weiss temperature is much rougher than an ordering temperature, and can have the wrong sign where couplings compete.", "A coupling's neighbours are the number of such pairs that an atom of its first site has, on average.", "The remaining notes are on the crystal's structure and ground state.", "r²SCAN+U can choose the wrong magnetic order, or give one to a crystal that really has none."], "caution": "Some of these results are doubtful; see the notes after them.", "structure": {"cell": {"a": 7.771}, "sites": [["Sr", "8c", 0.25, 0.25, 0.25], ["Fe", "4a", 0, 0, 0], ["Ti", "4b", 0.5, 0.5, 0.5], ["O", "24e", 0.2495, 0, 0]], "relaxed_in": "r²SCAN+U (U = 2.5 eV on Fe and 1.4 eV on Ti)", "starting_structure": "a calculated one from the Materials Project"}, "values": {"neel_temperature_K": 384, "mean_field_temperature_K": 515, "curie_weiss_temperature_K": 331, "model_keeps_the_order": true, "magnon_bandwidth_meV": 128, "fastest_magnon_speed_km_per_s": 20, "mean_spins_with_what_they_induce_μB": {"Fe": 3.98}, "chief_couplings": [{"pair": "Fe–Fe", "distance_Å": 5.49, "neighbours": 12, "spins": "67% opposed", "J_meV": -3.0}, {"pair": "Fe–Fe", "distance_Å": 7.77, "neighbours": 6, "spins": "parallel", "J_meV": 20.3}, {"pair": "Fe–Fe", "distance_Å": 10.99, "neighbours": 12, "spins": "parallel", "J_meV": -0.05}]}, "ground_state": {"method": "r²SCAN+U", "program": "dft", "energy_above_hull_meV_per_atom": 36, "magnetic_order": "antiferromagnetic"}, "notes_on_the_results": {"notes": ["An oxide or a halide without a gap is often a false metal, whose couplings can be far from the real crystal's.", "In this calculation it is a metal.", "All of one atom's couplings add up to: Fe +132 meV. In such a sum each counts as positive where it favours this order. The model fades them out between 12 and 24 Å, and each sum is of the faded ones, though the chief couplings are given whole. In the model, parallel spins lie 24 meV per spin above this order, with the structure held.", "In the model this order is stable against every small turn, so no spiral, canting or other order lies lower. But the DFT code, with all the couplings that its k-mesh gives and none faded out, warned that the order is unstable. So it is doubtful that the order holds, though the model keeps it.", "The magnons are from linear spin-wave theory without anisotropy. The higher magnons would be broadened by the electrons' spin flips.", "The response is on a k-mesh of 567 points, with a smearing of 0.1 eV.", "A metal's distant couplings converge slowly. In our test on 142 metals of up to 16 atoms, by the force theorem, a k-mesh 1.5 times as fine, with the couplings faded out by 36 Å, changed the mean-field temperature by a median 1%. It changed those stiffnesses and magnon speeds that we would give as values by a median 3%, and one in ten by over 14%, and it reversed the order's stability against small turns in 9 of the metals.", "The remaining notes are on the crystal's structure and ground state.", "Another structure of this formula, one from the Materials Project in space group P4/mmm, lies 26 meV per atom below the crystal.", "The Fe ions lie on a symmetry axis and, by a rough count from the net moment, may have their d level partly filled, and no run started from a Jahn–Teller distortion that alternates from ion to ion. So r²SCAN+U could have missed a gap that needs such a distortion, or an order of the orbitals or charges.", "The crystal comes out as a metal with its U, which suits insulators: a U favours moments, and an order of charges or orbitals that would open a gap can be missed."]}, "run_times": {"this_property": ["r²SCAN single point (20 atoms, 64 k-points, spin-polarised, light settings): 23 s on 4 vCPUs (Intel Xeon).", "r²SCAN single point with exchange couplings (20 atoms, 567 k-points, spin-polarised): 8.0 min on 8 vCPUs (Intel Xeon).", "UppASD, classical Heisenberg Monte Carlo temperature scan with the model's ground state and spin waves (2 spins and 530 couplings per cell, supercells of some thousands of spins): 3.6 min on 2 vCPUs (AMD EPYC).", "Together these used 73 vCPU-minutes."]}}